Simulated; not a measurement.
{"formula": "Sr3Pd2Au2Ge4", "space_group": "Immm", "property": "Bader charges", "method": {"name": "r²SCAN, with Bader's analysis of the density", "program": "our DFT code", "known_error": "In our tests on over 100 crystals, our DFT code's and VASP's mean charges of an element differed by 0.01 e in the median, and by about 0.3 e at most, in perchlorates, where our DFT code's match a calculation with all the electrons."}, "notes": ["Sites are numbered by element in the order of the structure's list, and are given only where an element's atoms differ by 0.05 e or more.", "A Bader charge is not an oxidation state: in a salt it's usually smaller, and in an alloy it also counts how the atoms share the space.", "Our own script averages the atoms' charges, and gives any maximum of the density on a bond between two like atoms of a non-metal or metalloid to those atoms.", "Electrons between the atoms, as in an electride, count as an atom's unless the density has a maximum there.", "The values leave out spin–orbit coupling."], "values": {"mean_charges_e": {"Sr": 1.44, "Pd": -0.61, "Au": -1.04, "Ge": -0.25}, "charges_of_unlike_sites_e": {"Ge1": -0.51, "Ge2": 0.01}, "mean_basin_volumes_Å3": {"Sr": 19.0, "Pd": 21.1, "Au": 30.5, "Ge": 22.4}}, "structure": {"cell": {"a": 4.474, "b": 4.487, "c": 24.914}, "sites": [["Sr", "2a", 0, 0, 0], ["Sr", "4j", 0.5, 0, 0.1487], ["Pd", "4i", 0, 0, 0.2488], ["Au", "4j", 0.5, 0, 0.4005], ["Ge", "4i", 0, 0, 0.4504], ["Ge", "4j", 0.5, 0, 0.2967]], "relaxed_in": "r²SCAN", "starting_structure": "a calculated one from the Open Quantum Materials Database"}, "ground_state": {"method": "r²SCAN", "program": "our DFT code", "energy_above_hull_meV_per_atom": 0, "magnetic_order": "none"}, "run_times": {"this_property": ["Our DFT code, r²SCAN single point with Bader charges (11 atoms, 432 k-points): 23 s on 16 vCPUs (AMD EPYC)."]}}